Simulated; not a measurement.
{"formula": "SrAl2O4", "space_group": "P6_3", "property": "electronic permittivity and Born charges", "method": {"name": "HSE06 perturbation theory, with the ions held, on the structure from r²SCAN", "program": "dft", "known_error": "In our tests of HSE06 on 19 crystals without moments, the electronic permittivity was typically 2% from the measured one, and at worst 35% too low."}, "notes": ["The indices and the reflectance, at normal incidence, hold well below the gap and above the vibrations, and the polarisability is by Clausius and Mossotti's relation. A single permittivity is a mean over directions, and the single index and the reflectance follow from the mean electronic permittivity. The principal indices are listed lowest first, and the birefringence is their spread.", "Tensors have x along a and y in the plane of a and b, and a Born tensor is that of the atom at its site's listed position, with a row for each direction of the field. An element's sites are numbered in the structure's order.", "The structure's stability wasn't tested in HSE06.", "The remaining notes are on the crystal's structure and ground state.", "A real form can lie above another if it is made at high pressure or temperature. DFT can also misrank two forms, as r²SCAN puts rutile above anatase, and hcp Co above bcc.", "The gap in r²SCAN is typically 20 to 30% too narrow, by our tests."], "caution": "The crystal's structure or ground state is in some doubt; see the notes after the results.", "structure": {"cell": {"a": 8.903, "c": 8.402}, "sites": [["Sr", "2a", 0, 0, 0], ["Sr", "2b", "1/3", "2/3", 0.0166], ["Sr", "2b", "1/3", "2/3", 0.4787], ["Al", "6c", 0.016, 0.3392, 0.3125], ["Al", "6c", 0.02, 0.3364, 0.7049], ["O", "6c", 0.0937, 0.5515, 0.2401], ["O", "6c", 0.0945, 0.3676, 0.5083], ["O", "6c", 0.1112, 0.2309, 0.2207], ["O", "6c", 0.2083, 0.4183, 0.8214]], "relaxed_in": "r²SCAN", "starting_structure": "a calculated one from the Materials Project"}, "values": {"electronic_permittivity": 2.68, "refractive_index": 1.64, "principal_refractive_indices": [1.63, 1.64, 1.64], "birefringence": 0.01, "reflectance_below_the_gap": 0.058, "electronic_polarisability_Å3_per_formula_unit": 8.23, "electronic_permittivity_tensor": [[2.69, 0, 0], [0, 2.69, 0], [0, 0, 2.66]], "born_charges_e": [{"site": "Sr1", "mean": 2.51, "tensor": [[2.43, 0.02, 0], [-0.02, 2.43, 0], [0, 0, 2.69]]}, {"site": "Sr2", "mean": 2.48, "tensor": [[2.35, -0.01, 0], [0.01, 2.35, 0], [0, 0, 2.74]]}, {"site": "Sr3", "mean": 2.41, "tensor": [[2.5, 0, 0], [0, 2.5, 0], [0, 0, 2.25]]}, {"site": "Al1", "mean": 2.49, "tensor": [[2.52, -0.02, -0.03], [0.05, 2.58, 0], [0.04, 0.01, 2.36]]}, {"site": "Al2", "mean": 2.52, "tensor": [[2.64, 0.01, 0.02], [-0.04, 2.48, 0], [-0.06, 0.01, 2.43]]}, {"site": "O1", "mean": -1.87, "tensor": [[-1.96, 0.25, -0.15], [0.23, -2.05, 0.26], [-0.14, 0.3, -1.61]]}, {"site": "O2", "mean": -1.89, "tensor": [[-1.45, -0.13, 0.01], [-0.14, -1.81, 0.09], [0, 0.06, -2.41]]}, {"site": "O3", "mean": -1.86, "tensor": [[-2.16, -0.02, 0.27], [0.01, -1.75, -0.18], [0.31, -0.17, -1.67]]}, {"site": "O4", "mean": -1.84, "tensor": [[-2.14, 0.08, -0.26], [0.07, -1.74, -0.23], [-0.29, -0.24, -1.66]]}]}, "measured": ["Measured on Sr(AlO2)2 (P21): refractive index 1.663 (at 589 nm, greatest principal value).", "Measured on Sr(AlO2)2 (P21): refractive index 1.649 (at 589 nm, least principal value)."], "ground_state": {"method": "r²SCAN", "program": "dft", "energy_above_hull_meV_per_atom": 7, "magnetic_order": "none"}, "notes_on_the_results": {"notes": ["The remaining notes are on the crystal's structure and ground state.", "The crystal lies 7 meV per atom above another structure of this formula, a measured one (COD 2002284) in space group P2_1."]}, "run_times": {"this_property": ["HSE06 single point (42 atoms, 2×2×2 k-mesh): 1.8 min on 16 vCPUs (AMD EPYC).", "HSE06 DFPT permittivity and Born charges with their ground state (42 atoms, 2×2×2 k-mesh): 16 min on 16 vCPUs (AMD EPYC).", "Together these used 4.9 vCPU-hours."]}}